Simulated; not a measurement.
{"series": "Sc(Me-amd)Cp2* → Sc(Me-amd)(Cp)* + (Cp)* (Me-amd is N,N'-dimethylacetamidinate, C4H9N2) (Cp is cyclopentadienyl, C5H5) on Al₃Sc(111)", "what_changes": "the layer that covers the face", "about": "These values are gathered from the members' own records, and the series may have further members that aren't given here. A pair of members is compared in the methods that have both. The methods disagree on it if two put it in opposite orders, each by more than any stated margin, and it's otherwise too close to tell if one is within that margin. Signs are counted likewise. A percentage is null where the mean size is within the margin. Agreement between methods doesn't show that they're right.", "quantities": [{"quantity": "the top above the free molecule, in eV", "methods_and_checks": ["Plane-wave PAW DFT. rev-vdW-DF2 made the structures and vibrations, from starts that learned potentials proposed, and r²SCAN+rVV10, optB88-vdW and RPBE are single points on those structures. optB88-vdW is close kin to rev-vdW-DF2, so their agreement shows little. RPBE has no dispersion, so it binds large fragments too weakly, to the slab and to each other. A star marks what is adsorbed. Energies are electronic, with no zero-point energy unless they say so. PET-MAD ran with D3 dispersion. A covered cell keeps its whole layer, and no barrier to getting through that is counted. Against 15 barriers of small molecules on Ru, Rh, Ir and NiAl, derived from measurements (three are those of functionals that match molecular beams, one of them RPBE), the mean absolute error was 0.41 eV (46% of the mean size) in rev-vdW-DF2, 0.50 (55%) in r²SCAN+rVV10, 0.35 (39%) in optB88-vdW and 0.16 (18%) in RPBE. On average rev-vdW-DF2 put the 7 from the gas 0.56 eV (77%) too low, the 5 splittings on the surface 0.29 eV (31%) too low and the 3 recombinations 0.28 eV (22%) too high. In rev-vdW-DF2, 29 differences between them of over 0.2 eV (0.87 on average) were 58% off, and 86% had the right sign. So rev-vdW-DF2 missed our pass mark (0.2 eV and 25%, with differences under 50% off and 85% right in sign). RPBE met it. Trends between faces are barely tested. No measured case had a halogen, a precursor or a large ligand, or was on Mo or a silicide. That check is of clean faces. Among spectators only two values were checked, water's binding among O on Ru and CO's barrier to burning among O on Rh (with 0.44 of a layer, against the measured 0.5), and the mean absolute error was 0.18 eV (20% of the mean size) in rev-vdW-DF2, 0.33 (37%) in r²SCAN+rVV10, 0.18 (21%) in optB88-vdW and 0.27 (30%) in RPBE. These are too few for a pass."], "members": [{"member": "Me-amd*, 4 in the cell, or 2.0 a nm² (Me-amd is N,N'-dimethylacetamidinate, C4H9N2)", "note": "On the lowest proposed path DFT couldn't converge this step's saddle, so the barrier is only an estimate, which may be too high or too low.", "rev-vdW-DF2": 0.83, "r²SCAN+rVV10": 0.91, "optB88-vdW": 0.64, "RPBE": 2.39}, {"member": "CH3CH(CH2)CH3*, 5 in the cell, or 2.5 a nm² (CH3CH(CH2)CH3 is isobutyl, C4H9)", "note": "On the lowest proposed path DFT found no saddle, and its start relaxed straight to the products. Its own record lists doubts.", "r²SCAN+rVV10": 0.04, "optB88-vdW": -0.32, "RPBE": 2.6}, {"member": "C2H5*, 7 in the cell, or 3.4 a nm²", "note": "Its own record lists doubts.", "rev-vdW-DF2": 0.27, "r²SCAN+rVV10": 0.3, "optB88-vdW": 0.04, "RPBE": 2.96}, {"member": "CH3*, 14 in the cell, or 6.9 a nm²", "note": "On the lowest proposed path DFT couldn't converge this step's saddle, so the barrier is only an estimate, which may be too high or too low.", "r²SCAN+rVV10": 1.24, "optB88-vdW": 0.94, "RPBE": 3.54}, {"member": "H*, 14 in the cell, or 6.9 a nm²", "note": "On the lowest proposed path DFT found no saddle, and its start relaxed straight to the products. Its own record lists doubts.", "rev-vdW-DF2": -0.27, "r²SCAN+rVV10": -0.15, "optB88-vdW": -0.41, "RPBE": 1.59}]}]}